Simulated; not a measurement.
{"formula": "Al2(CN2)3", "space_group": "R-3c", "property": "point defect", "of": {"defect": "N on Al's site"}, "method": {"name": "r²SCAN supercell at one k-point, searched from several starting structures in PBEsol, corrected for its size, and set against HSE06's band edges", "program": "VASP 6.6.1, with our DFT code for the band edges and the permittivity, and pydefect 0.10.1 for the correction"}, "notes": ["Charges from +2 to −2 were calculated, in a supercell of 88 atoms whose images lie 10.9 Å apart. There, at one mean-value k-point, away from Γ, VASP relaxed 20 defect structures with PBEsol, and then, with r²SCAN, the best at each charge that the defect held. A relaxation stops, often at its first step in the second functional, once it is predicted to gain under 4 meV more in the first or 8 meV in the second, and that gain is counted. One that runs out of steps may have up to 50 meV left. The size correction (after Kumagai and Oba) uses a static permittivity of 5.9 to 14.1 by axis.", "The remaining notes are on the crystal's structure and ground state.", "The gap in r²SCAN is typically 20 to 30% too narrow, by our tests."], "caution": "Some of these results are doubtful; see the notes after them.", "structure": {"cell": {"a": 5.429, "c": 27.472}, "sites": [["Al", "12c", 0, 0, 0.1652], ["C", "18e", 0.3137, 0, 0.25], ["N", "36f", 0.001, 0.3874, 0.54]], "relaxed_in": "r²SCAN", "starting_structure": "a calculated one from the Alexandria database"}, "values": {"host_band_gap_eV": 4.17, "stable_charges": null, "transition_levels": [{"charges": "+1/0", "above_valence_band_eV": null, "below_conduction_band_eV": null}, {"charges": "0/-1", "above_valence_band_eV": 2.02, "below_conduction_band_eV": 2.15}, {"charges": "-1/-2", "above_valence_band_eV": null, "below_conduction_band_eV": null}], "formation_energy_with_fermi_level_at_valence_band_top_eV": {"+2": 6.57, "+1": null, "0": 7.0, "-1": 9.02, "-2": null}, "formation_energy_with_fermi_level_in_mid_gap_eV": 6.93, "growth_for_these_energies": {"chemical_potentials_from_elements_at_0_K_eV": {"N": 0.0, "Al": -3.26}, "in_equilibrium_with": ["the phases into which the crystal would decompose, in its place", "solid AlN from the Materials Project"]}, "unpaired_electrons": {"+1": 1, "0": 0, "-1": 1, "-2": 0}, "capture_of_a_carrier": {"charge_before": 0, "captures": "electron", "zero_phonon_line_eV": 2.15, "relaxation_energy_eV": 2.17, "mean_phonon_energy_meV": 59, "huang_rhys_factor": null, "classical_barrier_to_nonradiative_capture_eV": 0.0, "emission_peak_if_radiative_eV": null, "emission_width_at_300_K_eV": null}}, "ground_state": {"method": "r²SCAN", "program": "our DFT code", "energy_above_hull_meV_per_atom": 70, "magnetic_order": "none"}, "notes_on_the_results": {"notes": ["Aligned by the mean electrostatic potential, HSE06's valence-band top lies 0.54 eV below r²SCAN's, and its conduction-band bottom 0.23 eV above r²SCAN's, whose gap is 3.41 eV with the supercell's settings. Unless it is said below, a deep level stays put while those edges move, so its depth changes by that edge's shift.", "It isn't clear whether one of its orbitals shifts with a band edge from r²SCAN to HSE06, which leaves its donor level (between 3.41 and 3.94 eV below the conduction-band bottom) unsettled.", "At a charge of +1, with one unpaired electron and 54% of the atoms' spin on five N, it has 3 N at 1.47 Å, where Al had 6 N at 1.98 to 2.04 Å (of which 3 N are now 2.75 to 2.79 Å away), and lies 0.6 Å off the site. At a charge of 0, it has 3 N at 1.47 Å, where Al had 6 N at 1.98 to 2.04 Å (of which 3 N are now 2.76 Å away), and lies 0.6 Å off the site. At a charge of −1, with one unpaired electron and 66% of the atoms' spin on one N, it has 2 N at 1.39 Å, where Al had 6 N at 1.98 to 2.04 Å (of which 4 N are now 2.54 to 2.86 Å away), and lies 0.8 Å off the site. At a charge of −2, it has 2 N at 1.41 Å, where Al had 6 N at 1.98 to 2.04 Å (of which 4 N are now 2.55 to 2.88 Å away), and lies 0.8 Å off the site.", "By these energies the crystal can't form from N₂ at 1000 K and 1 bar (−1.03 eV for N), so, of the growths that its competing phases allow, the one that needs the least of that gas is taken, whether or not it is the best. These energies put the crystal 64 meV per atom above its competing phases of other formulas, so it is taken as level with them, which narrows the chemical potentials' range or fixes them.", "At a charge of 0 the defect can capture an electron from the conduction-band bottom, which frees 2.15 eV. The atoms then move, by 7.0 amu^½ Å in mass-weighted distance, and give 2.17 eV to phonons, which is more than that, so it gives off no light. Of that relaxation, 0.29 eV is the correction for the cell's size, mostly for the ions' polarisation beyond it. The motion and its forces are only those within the cell. By the forces that set off that motion, the phonons' mean energy is 59 meV, and so the Huang–Rhys factor is 37. The two states' parabolas cross 0.00 eV up, which is the classical barrier to capture without light. Any error in HSE06's gap passes into these energies. Stiff modes rule the phonons' mean energy, and far softer ones the atoms' motion, so that Huang–Rhys factor can't be trusted. The electron is taken from its band's edge, though by this method it first traps itself in this crystal, by perhaps 0.15 eV, which would lower the zero-phonon line by as much. In our tests in GaN, this method's emission peaks were 0.15 to 0.9 eV too low.", "A separate search, for the crystal's doping limits, found this defect lower, with a formation energy at the valence-band top of 11.33 eV at a charge of −2, 15.71 eV at −3, 19.00 eV at −4 and 24.13 eV at −5. So which charges are stable isn't settled, nor is any level or energy that this undercuts.", "These numbers aren't settled, and are only for information. The charges that came out stable are +1, 0, −1 and −2. With the Fermi level at the valence-band top, the formation energy came out at 6.23 eV at a charge of +1 and 12.50 eV at −2. Counted from the valence-band top, the runs put the level (+1/0) at 0.77 eV and the level (−1/−2) at 3.48 eV.", "No growth is in equilibrium with so unstable a crystal. Its own atoms' chemical potentials are on average 0.06 eV higher than those that are used, and one element's may be many times that, which would shift the formation energies, but not the levels.", "At a charge of +2, where it isn't stable, the last carriers may be the band's own, which only so small a cell holds near the defect. Only the nearest neighbours are listed, so longer bonds may be left out. HSE06 often makes so wide a gap too narrow, by a few tenths of an eV or, in the widest, by over 2 eV, so levels may lie further from one edge or both than is given, and one just inside the true gap may be missed. The edges' error also passes into the formation energies of charged states, and of those with a shallow or localised carrier."], "on_the_method": {"known_error": "This sort of defect wasn't checked systematically, but donors' levels deeper than 0.1 eV were 0.4 eV from measured ones on average, and anion vacancies' 0.6 eV; formation energies were 0.5 eV off for Schottky and Frenkel pairs, nearly all in halides, and a like calculation of neutral oxygen vacancies was 0.8 eV off."}}, "run_times": {"this_property": ["Our DFT code, r²SCAN single point (22 atoms, 49 k-points): 4 s on 4 vCPUs (AMD EPYC 9R45).", "Our DFT code, HSE06 single point with band energies (22 atoms, 25 k-points, bands at 2 k-points): 28 s on 16 vCPUs (AMD EPYC).", "Our DFT code, r²SCAN single point with band energies (22 atoms, 108 k-points, bands at 4 k-points): 8 s on 4 vCPUs (AMD EPYC).", "Our DFT code, r²SCAN DFPT Γ-point phonons, permittivity and Born charges with their ground state (22 atoms, 49 k-points, further k-points of its own for the field's response): 25 s on 16 vCPUs (AMD EPYC).", "pydefect, finite-size charge corrections, 21 runs: 2 to 3 s each on 4 vCPUs (AMD EPYC), summing to 43 s.", "Its runs, timed or not, include those on the perfect crystal, and any on an element, but not those behind its hull of competing phases."]}}